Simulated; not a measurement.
{"material": "amorphous B₅₅C₄₅ at 2.778 g/cm³", "family": "covalent amorphous films", "design": {"base": "B", "second": "C", "second_percent": 45, "third": null, "third_percent": 0, "fourth": null, "fourth_percent": 0, "packing": 97}, "nominal_atomic_percent": {"B": 55.0, "C": 45.0}, "method": "One cell of this glass, which learned potentials quenched from the melt and DFT then relaxed. One cell's values scatter about the glass's. Springs hindered gas molecules from forming while it was hot, and where there is Si they also hinder any O from bonding to C or H. The density is an input. So fast a quench leaves far more dangling bonds than a real film has, and the composition may really crystallise or unmix. VASP then calculated the cells in r²SCAN+rVV10 at one k-point, without spin. A cell counts as relaxed if no force is over 0.15 eV/Å. A learned potential proposes how the ions follow a strain or a field, and directions in which it slides are pinned. That can leave one cell's modulus a fifth too high. The moduli are Voigt's averages, an upper bound. Neighbours are counted within 0.4 Å of the sum of their covalent radii but not across four-membered rings, and their means are over the atoms other than hydrogen. The mean bond length averages each kind of bond's median, and leaves out bonds to hydrogen. The formation energy is from the elements' crystals and molecules, whose runs had their own cutoff and k-meshes, with no correction. The electrons' responses are plain r²SCAN's. The spectrum is of independent electrons on a finer mesh, with the empty bands raised by HSE06's shift. The index is at 633 nm, from ε∞ in a finite field, with that spectrum's dispersion. A defect's absorption can pull a cell's index below √ε∞.", "check_against_measurements": {"summary": "Against measurements on deposited films, at their measured densities, this method's mean error, and its root-mean-square error in a change, were: Young's modulus 15% high and 31% (9 cases, and 4 with no value); index 31% high and 76% (10 cases, and 7 with no value); dielectric constant κ 4% low and 23% (13 cases, and 1 with no value). Over amorphous materials of all sorts, they were 1% high and 2% for 50 bond lengths, and 1% high and 13% for 53 coordination numbers. The index did no better than predicting no change. No formation energy or thermal conductivity was compared.", "properties": {"Young's modulus": {"bar": "missed, with an error in a change of 31%, against a bar of 22% and 143% for predicting no change", "least_change_taken_as_resolved": "37%"}, "dielectric constant κ": {"bar": "missed, with an error in a change of 23%, against a bar of 15% and 40% for predicting no change", "least_change_taken_as_resolved": "27%"}, "mean bond length": {"bar": "missed, with an error in a change of 2.7% among films, against a bar of 2% and 22% for predicting no change", "least_change_taken_as_resolved": "4%"}, "mean coordination number": {"bar": "missed, with an error in a change of 13% (15% among films), against a bar of 10% and 69% for predicting no change", "least_change_taken_as_resolved": "17%"}}, "failed": {"refractive index": "an error in a change of 76%, against a bar of 3.5% and 18% for predicting no change"}}, "atoms_in_the_cell": {"B": 54, "C": 44}, "density_g_per_cm3": 2.778, "youngs_modulus_gpa": 417.264, "mean_coordination": 4.347, "mean_bond_length_angstrom": 1.623, "formation_energy_ev_per_atom": 0.381, "pressure_gpa": 17.177, "bulk_modulus_gpa": 297.254, "shear_modulus_gpa": 164.79, "failures": [], "structure_from_the_learned_potential": {"cubic_cell_side_angstrom": 8.728, "positions_angstrom": {"B": [[8.675, 0.088, 0.054], [4.475, 6.981, 8.147], [7.406, 6.798, 6.686], [4.36, 8.241, 5.491], [7.077, 5.424, 2.65], [1.556, 4.38, 2.692], [3.791, 5.658, 1.432], [2.561, 1.891, 6.128], [3.954, 3.005, 1.931], [0.518, 7.899, 7.451], [5.228, 7.724, 2.897], [2.401, 1.411, 0.787], [4.825, 0.977, 0.869], [5.198, 8.492, 7.002], [7.381, 5.122, 0.025], [1.606, 3.004, 3.698], [1.641, 0.53, 2.135], [5.256, 6.246, 5.456], [2.938, 2.774, 4.618], [0.429, 2.085, 5.674], [6.129, 8.636, 5.331], [1.511, 4.26, 0.907], [4.484, 1.096, 7.778], [8.21, 0.103, 4.452], [0.575, 4.621, 7.274], [2.821, 7.648, 3.788], [6.402, 7.986, 8.328], [4.986, 3.106, 3.468], [0.901, 6.991, 3.117], [6.088, 6.502, 0.455], [2.681, 6.054, 4.392], [6.081, 1.77, 0.003], [4.281, 1.538, 2.988], [2.681, 4.735, 7.434], [2.784, 6.887, 6.431], [8.127, 6.397, 4.954], [1.407, 6.535, 0.291], [8.71, 1.17, 2.089], [2.539, 1.769, 2.95], [7.567, 4.903, 4.246], [8.581, 2.903, 7.815], [6.858, 2.581, 7.495], [0.103, 2.977, 3.048], [6.387, 1.214, 3.021], [4.708, 4.141, 8.607], [0.74, 2.662, 0.474], [2.729, 3.094, 0.516], [7.317, 7.704, 2.596], [0.922, 1.428, 3.442], [4.353, 6.322, 3.941], [6.867, 4.423, 6.364], [7.223, 2.307, 5.247], [3.958, 5.065, 5.076], [7.936, 0.435, 7.246]], "C": [[4.785, 2.981, 5.969], [0.077, 7.264, 0.139], [5.362, 7.568, 4.457], [0.869, 1.079, 0.81], [3.442, 7.815, 0.275], [0.181, 3.77, 1.666], [6.787, 8.24, 6.713], [4.367, 7.081, 6.575], [8.274, 7.456, 3.775], [0.718, 0.821, 4.902], [6.468, 2.917, 3.057], [6.862, 0.949, 4.522], [7.519, 6.608, 8.33], [3.855, 2.331, 6.942], [1.52, 5.171, 8.35], [7.794, 4.219, 7.575], [5.352, 3.136, 0.918], [7.598, 3.302, 3.992], [2.661, 7.035, 1.193], [6.471, 3.496, 1.754], [1.555, 3.123, 5.387], [1.341, 5.603, 3.625], [1.726, 7.985, 6.645], [7.557, 4.463, 1.44], [8.118, 1.872, 6.756], [1.246, 4.569, 5.825], [4.237, 3.596, 4.742], [4.872, 5.613, 0.04], [2.065, 7.794, 2.413], [3.464, 3.5, 7.885], [7.408, 0.385, 1.883], [6.746, 5.721, 5.608], [6.117, 3.118, 6.247], [7.037, 0.469, 0.411], [2.617, 5.398, 5.942], [5.053, 0.454, 2.298], [3.427, 1.329, 4.186], [3.463, 0.508, 0.13], [2.928, 4.265, 1.731], [6.209, 6.634, 2.036], [0.452, 5.315, 4.756], [4.847, 6.098, 2.524], [3.118, 0.079, 4.801], [1.962, 0.397, 5.719]]}}, "structure_relaxed_by_dft": {"cubic_cell_side_angstrom": 8.728, "positions_angstrom": {"B": [[8.638, 0.124, 0.121], [4.41, 6.973, 8.098], [7.285, 6.741, 6.716], [4.303, 8.214, 5.477], [7.076, 5.443, 2.651], [1.558, 4.356, 2.687], [3.763, 5.698, 1.409], [2.548, 1.893, 6.139], [3.943, 2.991, 1.809], [0.572, 7.975, 7.532], [5.205, 7.732, 2.897], [2.486, 1.436, 0.929], [4.854, 0.822, 0.833], [5.18, 8.426, 7.064], [7.492, 5.084, 0.012], [1.56, 3.0, 3.751], [1.673, 0.552, 2.175], [5.281, 6.249, 5.447], [2.922, 2.774, 4.612], [0.39, 2.133, 5.716], [6.214, 8.577, 5.263], [1.524, 4.272, 0.875], [4.481, 1.099, 7.745], [8.23, 0.148, 4.435], [0.634, 4.751, 7.259], [2.815, 7.655, 3.804], [6.402, 7.994, 8.334], [4.97, 3.083, 3.486], [0.915, 7.017, 3.128], [6.103, 6.456, 0.496], [2.721, 6.042, 4.334], [6.042, 1.763, 0.045], [4.274, 1.535, 2.973], [2.734, 4.783, 7.416], [2.759, 6.886, 6.449], [8.12, 6.367, 4.899], [1.372, 6.559, 0.3], [8.727, 1.125, 2.123], [2.489, 1.778, 3.024], [7.544, 4.882, 4.205], [8.555, 2.892, 7.864], [6.667, 2.355, 7.413], [0.095, 2.998, 3.052], [6.394, 1.162, 2.981], [4.708, 4.157, 8.58], [0.809, 2.675, 0.474], [2.697, 3.11, 0.475], [7.318, 7.739, 2.608], [0.88, 1.43, 3.482], [4.4, 6.261, 3.938], [6.928, 4.38, 6.379], [7.188, 2.327, 5.228], [3.94, 5.082, 5.05], [7.973, 0.402, 7.22]], "C": [[4.747, 3.021, 5.953], [0.044, 7.27, 0.144], [5.349, 7.598, 4.469], [0.886, 1.094, 0.848], [3.388, 7.828, 0.238], [0.18, 3.764, 1.662], [6.787, 8.222, 6.702], [4.369, 7.061, 6.542], [8.291, 7.478, 3.784], [0.69, 0.845, 4.973], [6.443, 2.909, 3.046], [6.853, 0.967, 4.509], [7.48, 6.61, 8.301], [3.838, 2.325, 6.913], [1.579, 5.232, 8.344], [7.935, 4.264, 7.526], [5.339, 3.164, 0.893], [7.587, 3.315, 3.997], [2.648, 7.037, 1.19], [6.451, 3.505, 1.74], [1.557, 3.135, 5.437], [1.348, 5.604, 3.606], [1.732, 7.994, 6.681], [7.547, 4.456, 1.427], [8.09, 1.869, 6.808], [1.302, 4.591, 5.833], [4.211, 3.604, 4.721], [4.87, 5.635, 0.043], [2.089, 7.812, 2.419], [3.462, 3.514, 7.853], [7.406, 0.409, 1.911], [6.75, 5.687, 5.636], [6.084, 3.116, 6.265], [7.001, 0.474, 0.446], [2.632, 5.422, 5.934], [5.043, 0.448, 2.296], [3.442, 1.335, 4.194], [3.467, 0.503, 0.14], [2.951, 4.27, 1.721], [6.252, 6.647, 2.056], [0.474, 5.331, 4.79], [4.812, 6.171, 2.51], [3.085, 0.083, 4.828], [1.946, 0.426, 5.751]]}}, "run_times": ["melt and quenches on learned NEPs in LAMMPS, and an anneal on PET-MAD-S 1.6, 6 runs (98 to 102 atoms): 4,090 to 6,763 s each on 4 vCPUs (AMD EPYC, Intel Xeon).", "r²SCAN+rVV10 relaxation in VASP, 6 runs (98 to 102 atoms): 329 to 1,590 s each on 16 vCPUs (AMD EPYC, Intel Xeon).", "r²SCAN response to a field in VASP, with no result: 36 s on 16 vCPUs (AMD EPYC).", "r²SCAN+rVV10 elastic constants in VASP, 5 runs (98 to 102 atoms): 504 to 1,342 s each on 16 vCPUs (AMD EPYC, Intel Xeon).", "HSE06 levels in VASP, 4 runs (98 to 102 atoms): 45 to 58 s each on 16 vCPUs (AMD EPYC, Intel Xeon).", "r²SCAN optical spectrum in VASP, 4 runs (98 to 102 atoms): 152 to 211 s each on 16 vCPUs (AMD EPYC, Intel Xeon).", "r²SCAN response to a field in VASP, 3 runs (98 to 102 atoms): 507 to 739 s each on 16 vCPUs (AMD EPYC, Intel Xeon).", "r²SCAN+rVV10 force constants in VASP, 3 runs (98 to 102 atoms): 452 to 583 s each on 16 vCPUs (AMD EPYC, Intel Xeon).", "r²SCAN+rVV10 elastic constants in VASP, with no result: 362 s on 16 vCPUs (AMD EPYC)."]}